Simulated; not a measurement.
{"formula": "AuCl", "space_group": "I4_1/amd", "property": "point defect", "of": {"defect": "K on Au's site"}, "method": {"name": "r²SCAN+rVV10 supercell at one k-point, searched from several starting structures in PBEsol, corrected for its size, and set against HSE06's band edges", "program": "VASP 6.6.1, with our DFT code for the band edges and the permittivity, and pydefect 0.10.1 for the correction"}, "notes": ["Charges from +2 to −2 were calculated, in a supercell of 48 atoms whose images lie 10.9 Å apart. There, at one mean-value k-point, away from Γ, VASP relaxed 14 defect structures with PBEsol, and then, with r²SCAN+rVV10, the best at each charge that the defect held. A relaxation stops, often at its first step in the second functional, once it is predicted to gain under 4 meV more in the first or 8 meV in the second, and that gain is counted. One that runs out of steps may have up to 50 meV left. The size correction (after Kumagai and Oba) uses a static permittivity of 5.6 to 5.7 by axis.", "The band edges are HSE06's, by our DFT code, 2.1 eV apart. Aligned by the mean electrostatic potential, HSE06's valence-band top lies 0.41 eV below r²SCAN+rVV10's, and its conduction-band bottom 0.01 eV below r²SCAN+rVV10's, whose gap is 1.75 eV with the supercell's settings. These values leave out spin–orbit coupling, which narrows the ground state's gap by 0.36 eV. Unless it is said below, a deep level stays put while those edges move, so its depth changes by that edge's shift.", "An electron that might trap itself beside it wasn't sought. Only the nearest neighbours are listed, so longer bonds may be left out.", "The remaining notes are on the crystal's structure and ground state.", "In our tests on compounds of Rh, Ir, Pd, Pt or Au with oxygen or a halogen, the gap in r²SCAN+rVV10 was typically 30 to 50% narrower than HSE06's, which may itself be too wide.", "With spin–orbit coupling a gap in r²SCAN+rVV10 is usually too narrow, so it needn't be nearer the real one than the gap without."], "caution": "Some of these results are doubtful; see the notes after them.", "values": {"stable_charges": null, "transition_levels": null, "formation_energy_with_fermi_level_at_valence_band_top_eV": null, "formation_energy_with_fermi_level_in_mid_gap_eV": null}, "structure": {"origin_choice": 2, "cell": {"a": 6.723, "c": 8.588}, "sites": [["Au", "8c", 0, 0, 0], ["Cl", "8e", 0, 0.25, 0.1844]], "relaxed_in": "r²SCAN+rVV10", "starting_structure": "a calculated one from the Materials Project"}, "ground_state": {"method": "r²SCAN+rVV10", "program": "our DFT code", "energy_above_hull_meV_per_atom": 9, "magnetic_order": "none"}, "notes_on_the_results": {"notes": ["The defect's levels aren't settled, since at a charge of −2 the whole cell rearranged. Started from the same rearrangement, the perfect supercell gains nothing that matters in PBEsol, so the rearrangement is the defect's own, and reaches too far for this cell.", "The study goes on without counting those runs of the defect, so none of the numbers below is settled. That leaves no calculated state at a charge of −2, though one there may be stable. It may lie far lower, so any formation energy below may be far too high, and any charge beyond those that were calculated is a guess. The states that are counted give no level in the gap.", "At a charge of 0, it has 4 Cl at 2.87 to 3.30 Å and 2 Au at 3.27 Å, where Au had 2 Cl at 2.31 Å and 2 Au at 3.20 Å, and lies 0.6 Å off the site.", "Formation energy, not settled: 1.65 eV with the Fermi level in mid-gap (1.65 eV at the valence-band top and 1.65 eV at the conduction-band bottom), with chemical potentials, counted from the elements at 0 K, of −4.47 eV for K and 0.00 eV for Au, in equilibrium with elemental Au, solid AuCl₂ from the Materials Project and solid KAuCl₄ from the Materials Project. By these energies the crystal can't form from Cl₂ at 1000 K and 1 bar (−1.20 eV for Cl), so, of the growths that its competing phases allow, the one that needs the least of that gas is taken, whether or not it is the best. These energies put the crystal 9 meV per atom above its competing phases of other formulas, which is within the functional's error, so it is taken as level with them, which narrows the chemical potentials' range or fixes them.", "At a charge of −2 at least one starting structure didn't settle, or rearranged the whole cell, and is left out.", "These further numbers aren't settled. A state at a charge of −2 isn't counted, since the whole cell rearranged. If it is counted, then by r²SCAN+rVV10's own states, at 0, −1 and −2, (0/−2) lies 0.47 eV below the conduction-band bottom."], "on_the_method": {"known_error": "This sort of defect wasn't checked systematically, but donors' levels deeper than 0.1 eV were 0.4 eV from measured ones on average, and anion vacancies' 0.6 eV; formation energies were 0.5 eV off for Schottky and Frenkel pairs, nearly all in halides, and a like calculation of neutral oxygen vacancies was 0.8 eV off."}}, "run_times": {"this_property": ["Our DFT code, r²SCAN single point, 2 runs (8 atoms): 6 s (75 k-points) and 8 s (192 k-points) on 4 vCPUs (AMD EPYC).", "Our DFT code, r²SCAN single point with band energies, 2 runs (8 atoms, 75 k-points): 6 s (bands at 3 k-points) and 9 s (bands at 59 k-points) on 4 vCPUs (AMD EPYC).", "Our DFT code, HSE06 single point with band energies (8 atoms, 75 k-points, bands at 1 k-point): 33 s on 16 vCPUs (AMD EPYC).", "Our DFT code, r²SCAN single point with band energies (8 atoms, 5×5×5 k-mesh, bands at 4 k-points): 6 s on 4 vCPUs (AMD EPYC).", "Our DFT code, r²SCAN DFPT Γ-point phonons, permittivity and Born charges with their ground state (8 atoms, 72 k-points, 6×6×6 k-mesh for the density and further k-points of its own for the field's response): 42 s on 16 vCPUs (AMD EPYC).", "pydefect, finite-size charge corrections, 15 runs: 2 to 3 s each on 4 vCPUs (AMD EPYC), summing to 37 s.", "Its runs, timed or not, include those on the perfect crystal, and any on an element, but not those behind its hull of competing phases."]}}